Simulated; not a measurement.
{"formula": "Ti2V2Mo3", "space_group": "C2/m", "property": "magnetic moments under pressure", "method": {"name": "r²SCAN, from cells of slightly less and more volume with the shape and atoms relaxed, at 0 K", "program": "dft", "known_error": "In our tests of r²SCAN on three strongly magnetic metals, the net moment's fall with pressure was within 12% of the measured one in two of them, but three times too small in YFe₂, and in 29 crystals whose d ln m/d ln V was 1 or more, another meta-GGA found no magnetic order in half, and typically differed by a factor of two in the rest."}, "caution": "The crystal's structure or ground state is in some doubt; see the notes after the results.", "values": {"log_moment_slope_with_log_volume": 6.17, "hydrostatic_bulk_modulus_GPa": 165}, "structure": {"cell": {"a": 9.941, "b": 3.133, "c": 6.967, "beta": 98.29}, "sites": [["Ti", "4i", 0.4289, 0, 0.2923], ["V", "4i", 0.1532, 0, 0.4214], ["Mo", "2a", 0, 0, 0], ["Mo", "4i", 0.2896, 0, 0.86]], "relaxed_in": "r²SCAN", "starting_structure": "a calculated one from the Alexandria database"}, "ground_state": {"method": "r²SCAN", "program": "dft", "energy_above_hull_meV_per_atom": 45, "magnetic_order": "antiferromagnetic"}, "notes_on_the_results": {"notes": ["With 2% less and more volume (steps of 0.02 in ln V), and the shape and atoms relaxed, in the same magnetic order, the pressure changes by +3.41 and −3.19 GPa, which is a bulk modulus of 165 GPa. Each 1% of volume changes a by 0.28%, b by 0.30% and c by 0.42%, and the angles too.", "The integral of the spin density's size, which is 0.50 μB per atom, changes by −13.63% when squeezed and by +11.05% when stretched, so d ln m/d ln V is 6.17.", "The remaining notes are on the crystal's structure and ground state.", "Only some starts reach its moments, and DFT often gives such a metal moments that the real one lacks, so this one's may not be real.", "In its magnetic order, a distortion strains the crystal by up to 0.7% and shifts atoms by up to 0.02 Å, which is averaged out in the structure that is given."]}, "run_times": {"this_property": ["r²SCAN relaxation in a fixed cell, 11 runs (14 atoms, 420 k-points, spin-polarised): from 2.3 min (4 steps) to 4.8 min (5 steps) on 16 vCPUs, summing to 35 min."]}}